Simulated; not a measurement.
{"formula": "TaW", "space_group": "Imma", "property": "surface energy and work function", "of": {"face": "(0 0 1)", "termination": "Ta, with W at 0.10 Å beneath it as cut"}, "method": {"name": "r²SCAN on a slab", "program": "dft", "known_error": "In our r²SCAN tests, work functions were 0.2 eV too low on average and up to 0.7 (37 faces of 16 crystals), and five elements' mean surface energies within 21% of measurement; compounds' are untested."}, "notes": ["The surface stress is rough: in our test on one face of a metal, it went from 0.8 to 1.9 N/m with the mesh and the thickness.", "The cut breaks 27.5 Ta–W (2.82 Å), 13.7 Ta–Ta (3.17 Å) and 13.7 W–W (3.31 Å) bonds per nm², for the two new faces together.", "The slab is bare and stoichiometric. A learned potential (PET-OMat) chose its cut and starting positions, from which r²SCAN relaxed it. A reconstruction may have been missed, and no other thickness was tried.", "The values leave out spin–orbit coupling."], "structure": {"cell": {"a": 3.219, "b": 4.527, "c": 9.244}, "sites": [["Ta", "4e", 0, 0.25, 0.12], ["W", "4e", 0, 0.25, 0.6306]], "relaxed_in": "r²SCAN", "starting_structure": "a calculated one from the Open Quantum Materials Database", "slab": {"atoms": 12, "thickness_A": 13.9, "surface_cell": {"a": 3.22, "b": 4.53, "gamma": 90.0}}}, "values": {"surface_energy_J_per_m2": 3.07, "work_function_eV": 4.92, "tensile_surface_stress_averaged_over_directions_N_per_m": 3.8, "outer_atoms_move_out_from_slab_middle_A": {"Ta": -0.04}}, "ground_state": {"method": "r²SCAN", "program": "dft", "energy_above_hull_meV_per_atom": 0, "magnetic_order": "none"}, "notes_on_the_results": {"notes": ["Another cut of this face gives 3.15 J/m²."]}, "run_times": {"this_property": ["The learned potential PET-OMat, first guess at the structure, which DFT may not use (4 atoms): 7 s on 4 vCPUs (Intel Xeon).", "The learned potential PET-OMat, screening and relaxations of candidate slabs, 4 runs (at most 112 atoms): from 19 s (1 face) to 66 s (13 faces) on 16 vCPUs, summing to 2.2 min.", "r²SCAN relaxation in a fixed cell, 4 runs (cell with vacuum): from 13 s (12 atoms, 96 k-points, 5 steps) to 66 s (16 atoms, 84 k-points, 5 steps) on 16 vCPUs, summing to 2.1 min.", "r²SCAN single point, 4 runs: from 39 s (4 atoms, 3,168 k-points) to 60 s (12 atoms, 204 k-points, cell with vacuum) on 4 vCPUs (AMD EPYC), summing to 3.5 min.", "r²SCAN single point, 3 runs: from 19 s (4 atoms, 4,624 k-points) to 31 s (20 atoms, 144 k-points, cell with vacuum) on 16 vCPUs (AMD EPYC), summing to 79 s.", "Together these used 1.7 vCPU-hours.", "These runs were for 4 cuts of its faces together."]}}